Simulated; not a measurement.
{"formula": "Rb3PdH5", "space_group": "P4/mbm", "property": "orbital make-up of the electronic states", "method": {"name": "r²SCAN, with Löwdin's projections of the states", "program": "our DFT code", "known_error": "In our tests on 61 crystals, our DFT code and VASP agreed within 0.05 eV on a centre and 1 point on a share nine times in ten, but another choice of orbitals often changes a share by 10 to 60% of itself, and typically moves a centre by 0.1 eV, or by 0.3 for an early metal's d and 0.7 for a metal's p."}, "notes": ["Our DFT code projects the states on free atoms' orbitals, made orthogonal by Löwdin's method, and our own script averages over energy, so counts and shares are approximate.", "A shell's centre is the mean energy of the middle 80% of its filled states, over all its element's atoms, and its marks are the means around their 10% and 90% points. Its count includes its share of the bonds, so a formally empty shell has one too.", "Energies are from the valence-band top, and states are counted down to −12 eV, or −17 for Rb 4p. A shell may have gaps between its marks, so its centre is a mean and needn't be a level. Weight in a distant band can pull a mark far out, and the centre too.", "The shares of the highest filled and the lowest empty state are means over any states that are degenerate with them. Those within 0.3 eV can differ, since a flatter band nearby can outweigh that state.", "These states are calculated without spin–orbit coupling, which would split Rb 4p.", "The remaining notes are on the crystal's structure and ground state.", "The gap in r²SCAN is typically 20 to 30% too narrow, by our tests."], "caution": "Some of these results are doubtful; see the notes after them.", "values": {"filled_shells": {"Rb 4p": {"electrons_per_atom": 6.0, "centre_eV": -10.68, "lower_mark_eV": -11.0, "upper_mark_eV": -10.4}, "Pd 4d": {"electrons_per_atom": 9.3, "centre_eV": -1.72, "lower_mark_eV": -4.5, "upper_mark_eV": -0.8}, "H 1s": {"electrons_per_atom": 1.4, "centre_eV": -1.94, "lower_mark_eV": -4.6, "upper_mark_eV": -0.5}}, "shares_within_0.3_eV_of_the_valence_band_top_percent": {"H 1s": 86, "the rest": 13}, "shares_within_0.3_eV_of_the_conduction_band_bottom_percent": {"H 1s": 25, "Pd 4d": 10, "the rest": 65}, "shares_of_the_highest_filled_state_percent": {"H 1s": 94, "the rest": 6}, "shares_of_the_lowest_empty_state_percent": {"H 1s": 32, "Pd 4d": 17, "the rest": 51}}, "structure": {"cell": {"a": 7.727, "c": 6.024}, "sites": [["Rb", "2a", 0, 0, 0], ["Rb", "4h", 0.1841, 0.6841, 0.5], ["Pd", "2d", 0, 0.5, 0], ["H", "2b", 0, 0, 0.5], ["H", "8k", 0.3922, 0.8922, 0.1911]], "relaxed_in": "r²SCAN", "starting_structure": "a measured one, of the deuterated compound, from the Crystallography Open Database"}, "ground_state": {"method": "r²SCAN", "program": "our DFT code", "energy_above_hull_meV_per_atom": 0, "magnetic_order": "none"}, "notes_on_the_results": {"notes": ["The highest energy at which Rb 4p holds most of the states is −10.29 eV, and the next band begins 5.35 eV above that.", "The rest of the states lies in shells that aren't named, such as most elements' outer s, or in no orbital, as between the atoms. At the conduction-band bottom it is so large that the named shells are a poor description. Most metals' empty p shells aren't projected on, so their neighbours' counts and shares take in part of that weight."]}, "run_times": {"this_property": ["Our DFT code, r²SCAN single point with density of states (18 atoms, 4×4×4 k-mesh, 441-point k-mesh for the density of states): 21 s on 16 vCPUs (AMD EPYC)."]}}